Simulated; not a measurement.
{"formula": "BaTi5O11", "space_group": "P2_1/c", "property": "relaxed structure and ground state", "method": {"name": "revPBE", "program": "dft", "in_general": "The crystal is relaxed with density functional theory in a plane-wave PAW code, using revPBE, a GGA functional, with spin. DFT starts from a learned potential's guess (PET-MAD or PET-OMat) where that lies near the starting structure, and from the starting structure too where the guess goes far. A few collinear magnetic orders are tried wherever a moment survives, and the relaxation keeps the starting symmetry unless such an order lowers it. All this is at 0 K, for perfectly ordered crystals, without zero-point energy, spin–orbit coupling, a Hubbard U or long-range dispersion forces."}, "values": {"volume_Å3_per_atom": 12.49, "density_g_per_cm3": 4.32, "formation_energy_eV_per_atom": -2.922, "band_gap_eV": 2.77, "least_direct_gap_eV": 2.77, "magnetic_order": "none"}, "structure": {"cell": {"a": 7.677, "b": 14.344, "c": 10.109, "beta": 130.3}, "sites": [["Ba", "4e", 0.0433, 0.0819, 0.2456], ["Ti", "4e", 0.0179, 0.6568, 0.6539], ["Ti", "4e", 0.2343, 0.1792, 0.686], ["Ti", "4e", 0.304, 0.6586, 0.0559], ["Ti", "4e", 0.4762, 0.5132, 0.7254], ["Ti", "4e", 0.4967, 0.1765, 0.0706], ["O", "4e", 0.0236, 0.605, 0.8439], ["O", "4e", 0.0047, 0.7485, 0.0076], ["O", "4e", 0.214, 0.5718, 0.6744], ["O", "4e", 0.2371, 0.2383, 0.8684], ["O", "4e", 0.2432, 0.0865, 0.0198], ["O", "4e", 0.2721, 0.7412, 0.8805], ["O", "4e", 0.2832, 0.0835, 0.5883], ["O", "4e", 0.304, 0.591, 0.2315], ["O", "4e", 0.4782, 0.2403, 0.2401], ["O", "4e", 0.5047, 0.0972, 0.9151], ["O", "4e", 0.5089, 0.5738, 0.1098]], "relaxed_in": "revPBE", "starting_structure": "a measured one from the Crystallography Open Database", "before_relaxation": {"space_group": "P2_1/c", "cell": {"a": 7.52, "b": 14.02, "c": 9.933, "beta": 130.18}, "sites": [["Ba", "4e", 0.0321, 0.0826, 0.2329], ["Ti", "4e", 0.0246, 0.6621, 0.6569], ["Ti", "4e", 0.238, 0.1732, 0.6899], ["Ti", "4e", 0.2952, 0.6615, 0.0509], ["Ti", "4e", 0.4775, 0.5087, 0.7308], ["Ti", "4e", 0.4879, 0.1755, 0.0722], ["O", "4e", 0.008, 0.6048, 0.8369], ["O", "4e", 0.0165, 0.7495, 0.0032], ["O", "4e", 0.2071, 0.5734, 0.6672], ["O", "4e", 0.2311, 0.2406, 0.872], ["O", "4e", 0.2501, 0.0863, 0.0269], ["O", "4e", 0.2636, 0.7419, 0.8723], ["O", "4e", 0.2767, 0.0854, 0.5824], ["O", "4e", 0.2968, 0.5913, 0.2313], ["O", "4e", 0.4791, 0.2406, 0.2462], ["O", "4e", 0.4925, 0.0975, 0.9101], ["O", "4e", 0.4975, 0.5753, 0.1025]]}}, "measured": ["Measured at an unlisted temperature: a = 7.520 Å, b = 14.020 Å, c = 9.933 Å and β = 130.18° (Tillmanns, Acta Crystallographica B 25, 1444, 1969; COD 2107200). The relaxed volume is 6.1% larger. In the measured cell, the relaxed fractional coordinates put every atom within 0.13 Å of its measured place."], "notes_on_the_results": {"notes": ["Relaxed BaTi₅O₁₁: space group P2_1/c, 68 atoms in the primitive cell, 12.49 Å³ per atom, 4.32 g/cm³", "Neighbours: Ba has 11 O at 2.67 to 3.38 Å [1 more O at 3.48 Å]. Ti1, Ti2 and Ti4 have 6 O at 1.84 to 2.20 Å [TiO₆ octahedron, uneven bonds, angles 76 to 103°]. Ti3 has 6 O (5 at 1.77 to 2.02 and 1 at 2.39 Å) [TiO₆ octahedron, uneven bonds, angles 76 to 105°]. Ti5 has 6 O at 1.91 to 2.10 Å [TiO₆ octahedron, uneven bonds, angles 82 to 98°]. O1, O4, O6 and O8 have 3 Ti at 1.91 to 2.18 Å and 1 Ba at 2.82 to 3.15 Å. O2 has 3 Ti (1 at 1.88, 1 at 1.96 and 1 at 2.39 Å, the nearest two 134° apart) and 1 Ba at 3.38 Å. O3 has 2 Ti at 1.84 and 1.92 Å (164° apart) and 2 Ba at 2.88 and 3.33 Å. O5 and O10 have 3 Ti at 1.89 to 2.20 Å and 1 Ba at 3.20 to 3.23 Å. O7 has 2 Ti at 1.86 and 1.87 Å (106° apart) and 1 Ba at 2.67 Å. O9 has 3 Ti (1 at 1.95, 1 at 1.99 and 1 at 2.03 Å). O11 has 2 Ti at 1.77 and 2.02 Å (104° apart) and 1 Ba at 2.73 Å. The shortest Ti–Ti distance is 2.97 Å and Ba–Ti 3.52 Å.", "Formation energy: −2.922 eV per atom, from bcc Ba (space group Im-3m), hcp Ti (space group P6_3/mmc) and O₂ molecules.", "Magnetism: no moments survive from a start with parallel spins.", "Band gap (revPBE): 2.77 eV, direct, at the zone-boundary point k = (0.5, 0, 0). Here k is in the reciprocal axes of the conventional cell."]}, "run_times": {"this_calculation": ["The learned potential PET-MAD, first guess at the structure, which DFT may not use (68 atoms): 26 s on 4 vCPUs (AMD EPYC).", "revPBE single point, 2 runs (68 atoms): 19 s (12 k-points, spin-polarised) and 32 s (48 k-points) on 16 vCPUs (AMD EPYC).", "revPBE relaxation (68 atoms, 12 k-points, 11 steps): 42 s on 16 vCPUs (AMD EPYC).", "revPBE single point with band energies, 2 runs (68 atoms, 12 k-points): 14 s (bands at 7 k-points) and 74 s (bands at 74 k-points) on 16 vCPUs (AMD EPYC).", "Together these used 50 vCPU-minutes."]}}